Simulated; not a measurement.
{"formula": "CoPSe", "space_group": "Pbca", "property": "Seebeck coefficient against doping and temperature", "of": {"carriers": "electrons"}, "method": {"name": "Boltzmann equation at a constant relaxation time, on HSE06's bands with spin–orbit coupling, as our own script fitted them to its levels and r²SCAN's", "program": "The DFT code and BoltzTraP2 26.3.1", "known_error": "In our tests on 16 doped crystals with gaps under 1 eV in r²SCAN, it missed 66 measured coefficients by 20 μV/K in the median, and nine in ten by under 70."}, "notes": ["BoltzTraP2 interpolated the bands from 352 k-points that symmetry leaves distinct, and misses further points near the edges by about 3 meV.", "Each mass is that of one parabolic band with as many electrons and the same conductivity or Seebeck coefficient.", "The values without an axis are for grains of all orientations side by side.", "While one sign of carrier conducts, the coefficient depends on how the relaxation time changes with energy, and not on its length. The second set of values has scattering in proportion to the density of states, which in doped crystals missed measurements by more, nearly always falling short, and sometimes had the wrong sign.", "Doping only moves the Fermi level in the static crystal's bands, which is crude at 10²¹ per cm³. Phonon drag and polarons are left out, and whether the crystal can be so doped or so heated isn't calculated."], "structure": {"cell": {"a": 5.577, "b": 5.659, "c": 11.191}, "sites": [["Co", "8c", 0.0135, 0.1787, 0.1198], ["P", "8c", 0.1264, 0.6807, 0.5648], ["Se", "8c", 0.1184, 0.0703, 0.3237]], "relaxed_in": "r²SCAN", "starting_structure": "a calculated one from the Materials Project"}, "values": {"net_doping_per_cm3": [1e+18, 1e+19, 1e+20, 1e+21], "seebeck_coefficient_microvolt_per_K": {"300 K": [-530, -333, -146, -93], "600 K": [-645, -448, -261, -151], "900 K": [-738, -542, -350, -191]}, "seebeck_coefficient_with_scattering_by_density_of_states_microvolt_per_K": {"300 K": [-490, -294, -115, 14], "600 K": [-564, -366, -172, -24], "900 K": [-620, -424, -229, -68]}, "seebeck_coefficient_by_axis_microvolt_per_K": {"a": {"300 K": [-535, -338, -152, -105], "600 K": [-662, -465, -279, -168], "900 K": [-760, -564, -372, -208]}, "b": {"300 K": [-525, -328, -140, -56], "600 K": [-618, -420, -230, -110], "900 K": [-697, -501, -309, -158]}, "c": {"300 K": [-539, -342, -158, -132], "600 K": [-692, -495, -311, -184], "900 K": [-782, -585, -391, -212]}}, "conductivity_over_relaxation_time_1e18_per_ohm_m_s": {"300 K": [0.026, 0.26, 2.6, 23], "600 K": [0.025, 0.25, 2.5, 23], "900 K": [0.023, 0.23, 2.3, 21]}, "conductivity_over_relaxation_time_by_axis_1e18_per_ohm_m_s": {"a": {"300 K": [0.017, 0.17, 1.7, 18], "600 K": [0.017, 0.18, 1.8, 18], "900 K": [0.018, 0.18, 1.8, 18]}, "b": {"300 K": [0.046, 0.46, 4.6, 29], "600 K": [0.041, 0.4, 3.9, 26], "900 K": [0.031, 0.31, 3.0, 23]}, "c": {"300 K": [0.014, 0.14, 1.5, 22], "600 K": [0.017, 0.17, 1.8, 23], "900 K": [0.02, 0.2, 2.0, 22]}}, "undoped_seebeck_coefficient_microvolt_per_K": {"900 K": 315}, "undoped_seebeck_coefficient_with_scattering_by_density_of_states_microvolt_per_K": {"900 K": 409}, "undoped_seebeck_coefficient_by_axis_microvolt_per_K": {"a": {"900 K": 239}, "b": {"900 K": 333}, "c": {"900 K": 344}}, "undoped_conductivity_over_relaxation_time_1e18_per_ohm_m_s": {"900 K": 0.0014}, "undoped_conductivity_over_relaxation_time_by_axis_1e18_per_ohm_m_s": {"a": {"900 K": 0.00097}, "b": {"900 K": 0.0019}, "c": {"900 K": 0.0013}}, "undoped_carriers_of_each_sign_per_cm3": {"900 K": 2e+16}, "fermi_level_above_the_conduction_band_bottom_eV": {"300 K": [-0.09, -0.03, 0.05, 0.23], "600 K": [-0.25, -0.13, 0.0, 0.19], "900 K": [-0.44, -0.26, -0.07, 0.15]}, "conductivity_mass_in_electron_masses": {"300 K": [1.1, 1.1, 1.1, 1.2], "600 K": [1.1, 1.1, 1.1, 1.2], "900 K": [1.2, 1.2, 1.2, 1.3]}, "seebeck_mass_in_electron_masses": {"300 K": [1.3, 1.3, 1.3, 3.3], "600 K": [1.6, 1.6, 1.7, 3.1], "900 K": [2.2, 2.2, 2.3, 3.0]}, "highest_power_factor_over_relaxation_time_1e10_W_per_m_K2_s": {"300 K": 20, "600 K": 52, "900 K": 77}, "doping_at_that_power_factor_per_cm3": {"300 K": 1e+21, "600 K": 1e+21, "900 K": 1e+21}, "seebeck_coefficient_at_that_power_factor_microvolt_per_K": {"300 K": -93, "600 K": -151, "900 K": -191}, "with_a_coefficient_of_at_least_100_microvolt_per_K": {"highest_power_factor_over_relaxation_time_1e10_W_per_m_K2_s": {"300 K": 5.6}, "doping_at_that_power_factor_per_cm3": {"300 K": 1e+20}, "seebeck_coefficient_at_that_power_factor_microvolt_per_K": {"300 K": -144}}, "gap_of_these_bands_eV": 1.45}, "ground_state": {"method": "r²SCAN", "program": "dft", "energy_above_hull_meV_per_atom": 0, "magnetic_order": "none"}, "notes_on_the_results": {"notes": ["The bands are r²SCAN's, corrected by a fit to HSE06's own levels at 62 k-points. Near the edges the fit misses a point that is left out of it by about 23 meV, on average.", "The bands have a gap of 1.45 eV, against a gap of 0.86 eV in r²SCAN with spin–orbit coupling.", "Within 0.3 eV of their bottom, the conduction bands have minima at Γ (one valley), at a point near k = (0.43, 0.4, 0) (4 valleys, 0.19 eV higher), at a point near k = (0, 0.15, 0) (2 valleys, 0.23 eV higher), at a point near k = (0.46, 0.06, 0) (one valley, 0.23 eV higher) and further off at other points. Here k is in the reciprocal axes of the conventional cell. Near the valence band's top the fit misses one of HSE06's own levels by 38 meV. Valleys with a barrier of under 15 meV between them count as one.", "The undoped values hang on the gap, and the coefficient above all on the assumption that electrons and holes have the same relaxation time. At 900 K they hold only for a perfect crystal, since a real one's defects can outnumber so few carriers. At 300 and 600 K the gap is too wide for the sums to give them.", "The highest power factor is sought among the dopings of 10¹⁷ to 10²¹ per cm³ that give the coefficient the carriers' own sign, and leave the Fermi level within 0.5 eV of the gap. At 300, 600 and 900 K it is still rising at one of those limits. At 300 K its coefficient is under 100 μV/K in size, so the carriers' own conduction of heat would leave a poor thermoelectric.", "The remaining notes are on the crystal's structure and ground state.", "At its size, the gap in r²SCAN is typically 20 to 40% too narrow, by our tests, and can be under half the real one."]}, "run_times": {"this_property": ["r²SCAN+SOC single point with band energies, 13 runs (24 atoms, 48 k-points): from 28 s (bands at 4 k-points) to 78 s (bands at 49 k-points) on 16 vCPUs (AMD EPYC), summing to 12 min.", "Gaussian-process model of a hybrid's correction to the bands, 5 runs: 2 to 4 s each on 4 vCPUs (Intel Xeon), summing to 14 s.", "HSE06+SOC single point with band energies, 9 runs (24 atoms, 18 k-points, bands at 6 k-points, light settings): 3.6 to 4.0 min each on 16 vCPUs (AMD EPYC), summing to 35 min.", "BoltzTraP2, band interpolation and Boltzmann transport (24 atoms, 16 bands, 352 irreducible k-points): 13 s on 4 vCPUs (Intel Xeon).", "BoltzTraP2, band interpolation and search for valleys (24 atoms, 16 bands, 352 irreducible k-points): 7 s on 4 vCPUs (Intel Xeon).", "Together these used 12 vCPU-hours."]}}